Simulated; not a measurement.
{"formula": "TlPaBr6", "space_group": "C2/m", "property": "relaxed structure and formation energy", "method": {"name": "r²SCAN+rVV10", "program": "dft", "known_error": "On compounds of Pa to Cm in our tests, with or without rVV10, it missed over 50 measured formation enthalpies by 0.07 to 0.08 eV per atom and 147 volumes by 2.2% on average. Its competing phases and elements may have used any of our builds. Put on one zero, their energies agreed within 0.13 meV per atom in nine of ten, but about one magnetic run in fifty ended in another state."}, "notes": ["The values with spin–orbit coupling rest on a further run, with no atom moved. All the others leave it out. With Pa to Cm we haven't tested the coupling's effect on the formation energy against measurement, and it can differ much between functionals and between programs.", "The hull is built from a list of measured and predicted phases of these elements, in the same method. Most of those were relaxed by a learned potential and then loosely by DFT, which in a few left the potential's cell as it was.", "In our tests the cohesive energies of Th to Cm missed by up to 1 eV per atom.", "Without spin–orbit coupling, which lowers free atoms of Tl, Pb, Bi and Po, the cohesive energy is too high.", "A label such as Br1 counts that element's sites, in the structure's order.", "Our list of phases has no other structure of this formula, so none was compared.", "Few compounds of Pa have been made, so a missing competing phase is likelier than usual.", "Protactinium has no stable isotope, so this crystal is radioactive.", "Where empty 5f levels set the gap, that in r²SCAN+rVV10 can be far narrower than a hybrid functional's, and we haven't tested it against measurement.", "With spin–orbit coupling a gap in r²SCAN+rVV10 is usually too narrow, so it needn't be nearer the real one than the gap without."], "caution": "Some of these results are doubtful; see the notes after them.", "values": {"formation_energy_eV_per_atom": -1.434, "energy_above_hull_meV_per_atom": 0, "cohesive_energy_eV_per_atom": 3.7, "band_gap_eV": 2.19, "gap_is_direct": false, "least_direct_gap_eV": 2.2, "density_g_per_cm3": 5.19, "volume_Å3_per_atom": 36.6, "magnetic_order": "none", "formation_energy_with_spin_orbit_eV_per_atom": -1.422, "band_gap_with_spin_orbit_eV": 2.01, "least_direct_gap_with_spin_orbit_eV": 2.05, "dimensions_of_bonding": 2, "is_polar": false, "nearest_neighbours_Å": {"Pa–Br": 2.69, "Tl–Br": 3.26}, "neighbours": {"Tl": "6 Br (2 at 3.26 and 4 at 3.39 Å)", "Pa": "6 Br (2 at 2.69 and 4 at 2.71 Å) [PaBr₆ octahedron]", "Br1": "1 Pa at 2.69 Å and 1 Tl at 3.26 Å", "Br2": "1 Pa at 2.71 Å and 1 Tl at 3.39 Å"}, "lowest_mixture_of_other_formulas": [{"formula": "PaBr5", "space_group": "P2_1/c", "share_of_atoms": 0.75, "formation_energy_eV_per_atom": -1.562, "structure_is_from": "the Materials Project"}, {"formula": "TlBr", "space_group": "Pm-3m", "share_of_atoms": 0.25, "formation_energy_eV_per_atom": -0.954, "structure_is_from": "the Materials Project"}], "energy_above_that_mixture_meV_per_atom": -24}, "structure": {"cell": {"a": 7.941, "b": 11.09, "c": 6.864, "beta": 104.37}, "sites": [["Tl", "2a", 0, 0, 0], ["Pa", "2d", 0, 0.5, 0.5], ["Br", "4i", 0.2228, 0, 0.6603], ["Br", "8j", 0.1561, 0.3286, 0.7654]], "relaxed_in": "r²SCAN+rVV10", "before_relaxation": {"source": "a calculated one from the Alexandria database", "space_group": "C2/m", "cell": {"a": 7.871, "b": 12.472, "c": 7.481, "beta": 105.41}, "sites": [["Tl", "2a", 0, 0, 0], ["Pa", "2d", 0, 0.5, 0.5], ["Br", "4i", 0.2597, 0, 0.7018], ["Br", "8j", 0.1904, 0.346, 0.7258]]}}, "notes_on_the_results": {"notes": ["DFT reaches this structure both by itself and after a learned potential has taken the relaxation's first steps. No distortion of lower symmetry was looked for, except any that an order of spins or orbitals brings, so the crystal may be unstable against one.", "The crystal's relaxation moved far from the starting structure.", "Through its 6 Br, Tl shares edges with 2 Pa, and corners with 2 Pa. Through its 6 Br, Pa shares edges with 2 Tl, and corners with 2 Tl.", "The strongest bonds, judged by their lengths, form layers, and the shortest contact between those is Br–Br at 3.64 Å.", "The formation energy is relative to hcp Tl, tetragonal Pa and solid Br₂.", "No moments survive from a start with parallel spins.", "The band gap is indirect, from the zone-boundary point k = (0, 0, 0.5) to the zone-boundary point k = (0.5, 0.5, −0.5). The least direct gap lies at the zone-boundary point k = (0, 0, 0.5). Here k is in the reciprocal axes of the conventional cell."]}, "run_times": {"relaxation_and_ground_state": ["The learned potential PET-MAD, first guess at the structure, which DFT may not use (8 atoms): 8 s on 4 vCPUs (AMD EPYC).", "r²SCAN+rVV10 single point, 3 runs (8 atoms): from 6 s (3×3×3 k-mesh) to 21 s (36 k-points, spin-polarised) on 4 vCPUs (Intel Xeon), summing to 47 s.", "r²SCAN+rVV10 relaxation, 2 runs (8 atoms): 8 s (144 k-points, 2 steps) and 10 s (36 k-points, 8 steps) on 16 vCPUs (Intel Xeon).", "r²SCAN+rVV10 relaxation, 2 runs (8 atoms, 3×3×3 k-mesh): 9 s (3 steps) and 13 s (7 steps) on 4 vCPUs (Intel Xeon).", "r²SCAN+rVV10 single point with band energies (8 atoms, 36 k-points, bands at 80 k-points): 11 s on 16 vCPUs (Intel Xeon).", "r²SCAN+rVV10 single point with band energies (8 atoms, 36 k-points, bands at 31 k-points): 21 s on 4 vCPUs (Intel Xeon).", "r²SCAN+rVV10+SOC single point with band energies, 2 runs (8 atoms, 3×3×3 k-mesh): 9 s (bands at 10 k-points) and 11 s (with a search for the band edges over many further k-points) on 16 vCPUs (Intel Xeon).", "Together these used 20 vCPU-minutes."]}}